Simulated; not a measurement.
{"formula": "Bi3In5S12", "space_group": "C2/m", "property": "infrared spectrum", "method": {"name": "r²SCAN, from the harmonic vibrations at Γ and the Born charges", "program": "dft", "known_error": "In our tests of r²SCAN on 200 measured infrared and Raman lines of 41 crystals, half of the frequencies were within 1.6% and nine in ten within 7%, soft ones worst, but no intensity was compared with a measurement."}, "notes": ["By symmetry, the optical modes are 38Ag + 19Bg, seen in Raman spectra alone; and 20Au + 40Bu, seen in infrared spectra alone.", "Only a few kinds of bond are examined in naming a mode's motion, so it may also stretch others.", "The lines are at their harmonic, transverse frequencies. Stability away from Γ wasn't calculated. Intensities are areas, averaged over directions and for a mole of the formula as it's written. A relative one has the largest as 100, and is null where symmetry forbids the line. Brackets give the direction of the field that is absorbed. Only the main shares of the kinetic energy are given.", "The values leave out spin–orbit coupling.", "The remaining notes are on the crystal's structure and ground state.", "With spin–orbit coupling a gap in r²SCAN is usually too narrow, so it needn't be nearer the real one than the gap without."], "caution": "The crystal's structure or ground state is in some doubt; see the notes after the results.", "structure": {"cell": {"a": 33.423, "b": 3.892, "c": 14.464, "beta": 90.36}, "sites": [["Bi", "4i", 0.1344, 0, 0.4855], ["Bi", "4i", 0.3228, 0, 0.7699], ["Bi", "4i", 0.447, 0, 0.2902], ["In", "2a", 0, 0, 0], ["In", "2c", 0, 0, 0.5], ["In", "4i", 0.0698, 0, 0.22], ["In", "4i", 0.2179, 0, 0.9161], ["In", "4i", 0.3264, 0, 0.2799], ["In", "4i", 0.4022, 0, 0.0059], ["S", "4i", 0.0057, 0, 0.3187], ["S", "4i", 0.0621, 0, 0.9013], ["S", "4i", 0.1144, 0, 0.6816], ["S", "4i", 0.1251, 0, 0.1028], ["S", "4i", 0.193, 0, 0.3482], ["S", "4i", 0.2217, 0, 0.7372], ["S", "4i", 0.2277, 0, 0.0902], ["S", "4i", 0.3185, 0, 0.4591], ["S", "4i", 0.3376, 0, 0.1016], ["S", "4i", 0.397, 0, 0.6897], ["S", "4i", 0.4472, 0, 0.4729], ["S", "4i", 0.4661, 0, 0.8947]], "relaxed_in": "r²SCAN", "starting_structure": "a calculated one from the Materials Project"}, "values": {"infrared_active_lines": 60, "strongest_line_cm-1": 120, "its_intensity_km_per_mol": 2171, "total_intensity_km_per_mol": 12002, "highest_polar_longitudinal_frequency_cm-1": 339, "lines": [{"frequency_cm-1": 25, "symmetry": "Au (∥ b)", "relative_intensity": 0, "raman_active": false, "kinetic_energy": "Bi 76%, In 17%"}, {"frequency_cm-1": 27, "symmetry": "Ag", "relative_intensity": null, "raman_active": true, "kinetic_energy": "Bi 84%"}, {"frequency_cm-1": 27, "symmetry": "Bg", "relative_intensity": null, "raman_active": true, "kinetic_energy": "Bi 78%"}, {"frequency_cm-1": 29, "symmetry": "Bg", "relative_intensity": null, "raman_active": true, "kinetic_energy": "Bi 87%"}, {"frequency_cm-1": 31, "symmetry": "Bu (⊥ b)", "relative_intensity": 3, "raman_active": false, "kinetic_energy": "Bi 69%, In 18%"}, {"frequency_cm-1": 35, "symmetry": "Au (∥ b)", "relative_intensity": 0, "raman_active": false, "kinetic_energy": "In 55%, Bi 24%, S 21%"}, {"frequency_cm-1": 36, "symmetry": "Bu (⊥ b)", "relative_intensity": 3, "raman_active": false, "kinetic_energy": "Bi 48%, In 33%, S 19%"}, {"frequency_cm-1": 36, "symmetry": "Ag", "relative_intensity": null, "raman_active": true, "kinetic_energy": "Bi 65%, In 22%"}, {"frequency_cm-1": 37, "symmetry": "Au (∥ b)", "relative_intensity": 12, "raman_active": false, "kinetic_energy": "In 40%, Bi 36%, S 24%"}, {"frequency_cm-1": 41, "symmetry": "Bg", "relative_intensity": null, "raman_active": true, "kinetic_energy": "Bi 89%"}, {"frequency_cm-1": 41, "symmetry": "Bu (⊥ b)", "relative_intensity": 1, "raman_active": false, "kinetic_energy": "Bi 51%, In 37%"}, {"frequency_cm-1": 42, "symmetry": "Au (∥ b)", "relative_intensity": 0, "raman_active": false, "kinetic_energy": "Bi 73%, In 16%"}, {"frequency_cm-1": 44, "symmetry": "Ag", "relative_intensity": null, "raman_active": true, "kinetic_energy": "Bi 68%, In 18%"}, {"frequency_cm-1": 51, "symmetry": "Bu (⊥ b)", "relative_intensity": 2, "raman_active": false, "kinetic_energy": "In 44%, Bi 40%, S 16%"}, {"frequency_cm-1": 51, "symmetry": "Bg", "relative_intensity": null, "raman_active": true, "kinetic_energy": "In 71%, S 18%"}, {"frequency_cm-1": 51, "symmetry": "Au (∥ b)", "relative_intensity": 3, "raman_active": false, "kinetic_energy": "In 73%"}, {"frequency_cm-1": 52, "symmetry": "Ag", "relative_intensity": null, "raman_active": true, "kinetic_energy": "Bi 52%, In 35%"}, {"frequency_cm-1": 53, "symmetry": "Bu (⊥ b)", "relative_intensity": 6, "raman_active": false, "kinetic_energy": "In 47%, Bi 33%, S 21%"}, {"frequency_cm-1": 56, "symmetry": "Bg", "relative_intensity": null, "raman_active": true, "kinetic_energy": "In 75%"}, {"frequency_cm-1": 58, "symmetry": "Ag", "relative_intensity": null, "raman_active": true, "kinetic_energy": "Bi 43%, In 38%, S 18%"}, {"frequency_cm-1": 61, "symmetry": "Bu (⊥ b)", "relative_intensity": 3, "raman_active": false, "kinetic_energy": "Bi 53%, In 36%"}, {"frequency_cm-1": 62, "symmetry": "Au (∥ b)", "relative_intensity": 5, "raman_active": false, "kinetic_energy": "In 74%, S 17%"}, {"frequency_cm-1": 64, "symmetry": "Bu (⊥ b)", "relative_intensity": 7, "raman_active": false, "kinetic_energy": "In 49%, Bi 32%, S 20%"}, {"frequency_cm-1": 64, "symmetry": "Bg", "relative_intensity": null, "raman_active": true, "kinetic_energy": "In 79%, S 20%"}, {"frequency_cm-1": 64, "symmetry": "Ag", "relative_intensity": null, "raman_active": true, "kinetic_energy": "Bi 58%, In 32%"}, {"frequency_cm-1": 67, "symmetry": "Ag", "relative_intensity": null, "raman_active": true, "kinetic_energy": "Bi 64%, In 24%"}, {"frequency_cm-1": 69, "symmetry": "Au (∥ b)", "relative_intensity": 0, "raman_active": false, "kinetic_energy": "In 80%"}, {"frequency_cm-1": 73, "symmetry": "Bu (⊥ b)", "relative_intensity": 2, "raman_active": false, "kinetic_energy": "In 63%, S 20%, Bi 17%"}, {"frequency_cm-1": 73, "symmetry": "Bg", "relative_intensity": null, "raman_active": true, "kinetic_energy": "In 86%"}, {"frequency_cm-1": 77, "symmetry": "Au (∥ b)", "relative_intensity": 2, "raman_active": false, "kinetic_energy": "In 94%"}, {"frequency_cm-1": 79, "symmetry": "Bu (⊥ b)", "relative_intensity": 3, "raman_active": false, "kinetic_energy": "In 54%, Bi 26%, S 20%"}, {"frequency_cm-1": 83, "symmetry": "Ag", "relative_intensity": null, "raman_active": true, "kinetic_energy": "In 59%, Bi 29%"}, {"frequency_cm-1": 85, "symmetry": "Bu (⊥ b)", "relative_intensity": 0, "raman_active": false, "kinetic_energy": "In 51%, Bi 33%, S 16%"}, {"frequency_cm-1": 89, "symmetry": "Ag", "relative_intensity": null, "raman_active": true, "kinetic_energy": "In 58%, Bi 21%, S 20%"}, {"frequency_cm-1": 94, "symmetry": "Bu (⊥ b)", "relative_intensity": 4, "raman_active": false, "kinetic_energy": "In 68%, S 23%"}, {"frequency_cm-1": 97, "symmetry": "Ag", "relative_intensity": null, "raman_active": true, "kinetic_energy": "In 73%, S 18%"}, {"frequency_cm-1": 100, "symmetry": "Bu (⊥ b)", "relative_intensity": 3, "raman_active": false, "kinetic_energy": "In 66%, S 24%"}, {"frequency_cm-1": 107, "symmetry": "Ag", "relative_intensity": null, "raman_active": true, "kinetic_energy": "In 62%, S 25%"}, {"frequency_cm-1": 111, "symmetry": "Ag", "relative_intensity": null, "raman_active": true, "kinetic_energy": "In 51%, Bi 27%, S 22%"}, {"frequency_cm-1": 113, "symmetry": "Bu (⊥ b)", "relative_intensity": 2, "raman_active": false, "kinetic_energy": "In 69%, Bi 16%, S 15%"}, {"frequency_cm-1": 120, "symmetry": "Au (∥ b)", "relative_intensity": 100, "raman_active": false, "kinetic_energy": "S 77%, In 18%", "motion": "stretches Bi–S and In–S"}, {"frequency_cm-1": 121, "symmetry": "Bg", "relative_intensity": null, "raman_active": true, "kinetic_energy": "S 91%", "motion": "stretches Bi–S and In–S"}, {"frequency_cm-1": 121, "symmetry": "Ag", "relative_intensity": null, "raman_active": true, "kinetic_energy": "In 74%, S 17%"}, {"frequency_cm-1": 130, "symmetry": "Bu (⊥ b)", "relative_intensity": 3, "raman_active": false, "kinetic_energy": "In 75%, S 20%"}, {"frequency_cm-1": 143, "symmetry": "Au (∥ b)", "relative_intensity": 12, "raman_active": false, "kinetic_energy": "S 74%, In 25%", "motion": "stretches In–S"}, {"frequency_cm-1": 145, "symmetry": "Bg", "relative_intensity": null, "raman_active": true, "kinetic_energy": "S 91%", "motion": "stretches In–S"}, {"frequency_cm-1": 145, "symmetry": "Bu (⊥ b)", "relative_intensity": 5, "raman_active": false, "kinetic_energy": "In 60%, Bi 23%, S 17%"}, {"frequency_cm-1": 151, "symmetry": "Bu (⊥ b)", "relative_intensity": 11, "raman_active": false, "kinetic_energy": "In 67%, S 31%"}, {"frequency_cm-1": 156, "symmetry": "Ag", "relative_intensity": null, "raman_active": true, "kinetic_energy": "In 63%, S 35%"}, {"frequency_cm-1": 156, "symmetry": "Au (∥ b)", "relative_intensity": 30, "raman_active": false, "kinetic_energy": "S 90%", "motion": "stretches In–S"}, {"frequency_cm-1": 162, "symmetry": "Bu (⊥ b)", "relative_intensity": 51, "raman_active": false, "kinetic_energy": "S 84%", "motion": "stretches In–S"}, {"frequency_cm-1": 165, "symmetry": "Ag", "relative_intensity": null, "raman_active": true, "kinetic_energy": "S 85%"}, {"frequency_cm-1": 168, "symmetry": "Au (∥ b)", "relative_intensity": 13, "raman_active": false, "kinetic_energy": "S 96%", "motion": "stretches In–S"}, {"frequency_cm-1": 169, "symmetry": "Bg", "relative_intensity": null, "raman_active": true, "kinetic_energy": "S 94%", "motion": "stretches In–S"}, {"frequency_cm-1": 173, "symmetry": "Bg", "relative_intensity": null, "raman_active": true, "kinetic_energy": "S 96%", "motion": "stretches In–S"}, {"frequency_cm-1": 176, "symmetry": "Bu (⊥ b)", "relative_intensity": 50, "raman_active": false, "kinetic_energy": "S 64%, In 32%", "motion": "stretches Bi–S"}, {"frequency_cm-1": 177, "symmetry": "Ag", "relative_intensity": null, "raman_active": true, "kinetic_energy": "S 84%"}, {"frequency_cm-1": 177, "symmetry": "Au (∥ b)", "relative_intensity": 7, "raman_active": false, "kinetic_energy": "S 85%", "motion": "stretches In–S"}, {"frequency_cm-1": 180, "symmetry": "Ag", "relative_intensity": null, "raman_active": true, "kinetic_energy": "S 81%, In 18%", "motion": "stretches In–S"}, {"frequency_cm-1": 183, "symmetry": "Bg", "relative_intensity": null, "raman_active": true, "kinetic_energy": "S 100%", "motion": "stretches In–S"}, {"frequency_cm-1": 185, "symmetry": "Bu (⊥ b)", "relative_intensity": 37, "raman_active": false, "kinetic_energy": "S 70%, In 27%", "motion": "stretches In–S"}, {"frequency_cm-1": 186, "symmetry": "Ag", "relative_intensity": null, "raman_active": true, "kinetic_energy": "S 94%", "motion": "stretches In–S"}, {"frequency_cm-1": 195, "symmetry": "Bu (⊥ b)", "relative_intensity": 22, "raman_active": false, "kinetic_energy": "S 78%, In 20%", "motion": "stretches In–S"}, {"frequency_cm-1": 198, "symmetry": "Ag", "relative_intensity": null, "raman_active": true, "kinetic_energy": "S 88%", "motion": "stretches In–S"}, {"frequency_cm-1": 201, "symmetry": "Bu (⊥ b)", "relative_intensity": 2, "raman_active": false, "kinetic_energy": "S 84%"}, {"frequency_cm-1": 204, "symmetry": "Bg", "relative_intensity": null, "raman_active": true, "kinetic_energy": "S 90%", "motion": "stretches In–S"}, {"frequency_cm-1": 204, "symmetry": "Bg", "relative_intensity": null, "raman_active": true, "kinetic_energy": "S 89%", "motion": "stretches In–S"}, {"frequency_cm-1": 206, "symmetry": "Ag", "relative_intensity": null, "raman_active": true, "kinetic_energy": "S 86%"}, {"frequency_cm-1": 207, "symmetry": "Au (∥ b)", "relative_intensity": 0, "raman_active": false, "kinetic_energy": "S 98%", "motion": "stretches Bi–S"}, {"frequency_cm-1": 207, "symmetry": "Bg", "relative_intensity": null, "raman_active": true, "kinetic_energy": "S 98%", "motion": "stretches Bi–S"}, {"frequency_cm-1": 212, "symmetry": "Ag", "relative_intensity": null, "raman_active": true, "kinetic_energy": "S 82%, In 16%", "motion": "stretches In–S"}, {"frequency_cm-1": 212, "symmetry": "Bu (⊥ b)", "relative_intensity": 14, "raman_active": false, "kinetic_energy": "S 87%", "motion": "stretches Bi–S and In–S"}, {"frequency_cm-1": 214, "symmetry": "Au (∥ b)", "relative_intensity": 0, "raman_active": false, "kinetic_energy": "S 87%", "motion": "stretches In–S"}, {"frequency_cm-1": 215, "symmetry": "Au (∥ b)", "relative_intensity": 23, "raman_active": false, "kinetic_energy": "S 91%", "motion": "stretches In–S"}, {"frequency_cm-1": 216, "symmetry": "Bu (⊥ b)", "relative_intensity": 1, "raman_active": false, "kinetic_energy": "S 91%", "motion": "stretches In–S"}, {"frequency_cm-1": 221, "symmetry": "Bu (⊥ b)", "relative_intensity": 2, "raman_active": false, "kinetic_energy": "S 86%", "motion": "stretches In–S"}, {"frequency_cm-1": 226, "symmetry": "Bu (⊥ b)", "relative_intensity": 18, "raman_active": false, "kinetic_energy": "S 90%", "motion": "stretches In–S"}, {"frequency_cm-1": 229, "symmetry": "Ag", "relative_intensity": null, "raman_active": true, "kinetic_energy": "S 96%"}, {"frequency_cm-1": 233, "symmetry": "Bu (⊥ b)", "relative_intensity": 15, "raman_active": false, "kinetic_energy": "S 84%", "motion": "stretches In–S"}, {"frequency_cm-1": 234, "symmetry": "Ag", "relative_intensity": null, "raman_active": true, "kinetic_energy": "S 90%"}, {"frequency_cm-1": 234, "symmetry": "Bg", "relative_intensity": null, "raman_active": true, "kinetic_energy": "S 92%"}, {"frequency_cm-1": 235, "symmetry": "Au (∥ b)", "relative_intensity": 9, "raman_active": false, "kinetic_energy": "S 92%", "motion": "stretches In–S and Bi–S"}, {"frequency_cm-1": 237, "symmetry": "Ag", "relative_intensity": null, "raman_active": true, "kinetic_energy": "S 90%", "motion": "stretches In–S"}, {"frequency_cm-1": 240, "symmetry": "Bu (⊥ b)", "relative_intensity": 18, "raman_active": false, "kinetic_energy": "S 77%, In 22%", "motion": "stretches In–S"}, {"frequency_cm-1": 243, "symmetry": "Ag", "relative_intensity": null, "raman_active": true, "kinetic_energy": "S 89%"}, {"frequency_cm-1": 248, "symmetry": "Bg", "relative_intensity": null, "raman_active": true, "kinetic_energy": "S 95%", "motion": "stretches Bi–S"}, {"frequency_cm-1": 248, "symmetry": "Au (∥ b)", "relative_intensity": 0, "raman_active": false, "kinetic_energy": "S 94%", "motion": "stretches Bi–S and In–S"}, {"frequency_cm-1": 249, "symmetry": "Bu (⊥ b)", "relative_intensity": 5, "raman_active": false, "kinetic_energy": "S 90%", "motion": "stretches In–S"}, {"frequency_cm-1": 250, "symmetry": "Bg", "relative_intensity": null, "raman_active": true, "kinetic_energy": "S 92%", "motion": "stretches Bi–S and In–S"}, {"frequency_cm-1": 251, "symmetry": "Au (∥ b)", "relative_intensity": 1, "raman_active": false, "kinetic_energy": "S 93%", "motion": "stretches Bi–S"}, {"frequency_cm-1": 252, "symmetry": "Ag", "relative_intensity": null, "raman_active": true, "kinetic_energy": "S 91%"}, {"frequency_cm-1": 253, "symmetry": "Ag", "relative_intensity": null, "raman_active": true, "kinetic_energy": "S 88%", "motion": "stretches In–S"}, {"frequency_cm-1": 260, "symmetry": "Bu (⊥ b)", "relative_intensity": 7, "raman_active": false, "kinetic_energy": "S 93%", "motion": "stretches In–S"}, {"frequency_cm-1": 264, "symmetry": "Bu (⊥ b)", "relative_intensity": 1, "raman_active": false, "kinetic_energy": "S 86%"}, {"frequency_cm-1": 268, "symmetry": "Bu (⊥ b)", "relative_intensity": 2, "raman_active": false, "kinetic_energy": "S 89%", "motion": "stretches In–S"}, {"frequency_cm-1": 269, "symmetry": "Ag", "relative_intensity": null, "raman_active": true, "kinetic_energy": "S 92%", "motion": "stretches In–S"}, {"frequency_cm-1": 272, "symmetry": "Au (∥ b)", "relative_intensity": 5, "raman_active": false, "kinetic_energy": "S 87%", "motion": "stretches In–S"}, {"frequency_cm-1": 272, "symmetry": "Bg", "relative_intensity": null, "raman_active": true, "kinetic_energy": "S 87%", "motion": "stretches In–S"}, {"frequency_cm-1": 273, "symmetry": "Bu (⊥ b)", "relative_intensity": 1, "raman_active": false, "kinetic_energy": "S 93%"}, {"frequency_cm-1": 275, "symmetry": "Ag", "relative_intensity": null, "raman_active": true, "kinetic_energy": "S 96%", "motion": "stretches In–S"}, {"frequency_cm-1": 279, "symmetry": "Ag", "relative_intensity": null, "raman_active": true, "kinetic_energy": "S 85%"}, {"frequency_cm-1": 285, "symmetry": "Bu (⊥ b)", "relative_intensity": 5, "raman_active": false, "kinetic_energy": "S 90%", "motion": "stretches Bi–S and In–S"}, {"frequency_cm-1": 289, "symmetry": "Ag", "relative_intensity": null, "raman_active": true, "kinetic_energy": "S 93%", "motion": "stretches In–S"}, {"frequency_cm-1": 290, "symmetry": "Ag", "relative_intensity": null, "raman_active": true, "kinetic_energy": "S 96%", "motion": "stretches In–S"}, {"frequency_cm-1": 293, "symmetry": "Bu (⊥ b)", "relative_intensity": 1, "raman_active": false, "kinetic_energy": "S 90%", "motion": "stretches Bi–S"}, {"frequency_cm-1": 294, "symmetry": "Ag", "relative_intensity": null, "raman_active": true, "kinetic_energy": "S 92%", "motion": "stretches Bi–S and In–S"}, {"frequency_cm-1": 301, "symmetry": "Ag", "relative_intensity": null, "raman_active": true, "kinetic_energy": "S 94%", "motion": "stretches In–S"}, {"frequency_cm-1": 301, "symmetry": "Bu (⊥ b)", "relative_intensity": 0, "raman_active": false, "kinetic_energy": "S 87%", "motion": "stretches In–S"}, {"frequency_cm-1": 304, "symmetry": "Bu (⊥ b)", "relative_intensity": 0, "raman_active": false, "kinetic_energy": "S 83%, In 17%", "motion": "stretches In–S"}, {"frequency_cm-1": 307, "symmetry": "Bu (⊥ b)", "relative_intensity": 3, "raman_active": false, "kinetic_energy": "S 88%"}, {"frequency_cm-1": 307, "symmetry": "Ag", "relative_intensity": null, "raman_active": true, "kinetic_energy": "S 90%", "motion": "stretches Bi–S"}, {"frequency_cm-1": 309, "symmetry": "Bu (⊥ b)", "relative_intensity": 2, "raman_active": false, "kinetic_energy": "S 86%", "motion": "stretches In–S"}, {"frequency_cm-1": 314, "symmetry": "Ag", "relative_intensity": null, "raman_active": true, "kinetic_energy": "S 93%", "motion": "stretches In–S"}, {"frequency_cm-1": 317, "symmetry": "Ag", "relative_intensity": null, "raman_active": true, "kinetic_energy": "S 92%", "motion": "stretches In–S"}, {"frequency_cm-1": 318, "symmetry": "Bu (⊥ b)", "relative_intensity": 10, "raman_active": false, "kinetic_energy": "S 93%", "motion": "stretches In–S"}, {"frequency_cm-1": 335, "symmetry": "Ag", "relative_intensity": null, "raman_active": true, "kinetic_energy": "S 94%", "motion": "stretches In–S"}, {"frequency_cm-1": 338, "symmetry": "Bu (⊥ b)", "relative_intensity": 0, "raman_active": false, "kinetic_energy": "S 91%", "motion": "stretches In–S"}]}, "ground_state": {"method": "r²SCAN", "program": "dft", "energy_above_hull_meV_per_atom": 10, "magnetic_order": "none"}, "notes_on_the_results": {"notes": ["The Born charges, as means over directions and each element's atoms, are 4.68 for Bi, 3.85 for In and −2.77 for S. A line's dipole needn't follow from the mean Born charges, since their principal values run from 2.09 to 6.38 for Bi, from 1.98 to 5.09 for In and from −4.19 to −0.88 for S.", "The remaining notes are on the crystal's structure and ground state.", "The ground state's band edges weren't searched for again with spin–orbit coupling, so its gap with that may be too wide.", "Spin–orbit coupling narrows the gap in r²SCAN little, if at all. In our tests on such compounds of Pb, Bi or Po, that gap was typically 20 to 30% narrower than HSE06's, which may itself be too wide."]}, "run_times": {"this_property": ["r²SCAN DFPT Γ-point phonons, permittivity and Born charges with their ground state (40 atoms, 40 k-points, further k-points of its own for the field's response): 10 min on 16 vCPUs (AMD EPYC).", "r²SCAN DFPT Γ-point phonons with their ground state (40 atoms, 96 k-points): 39 min on 16 vCPUs (AMD EPYC).", "Together these used 13 vCPU-hours."]}}